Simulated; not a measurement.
{"formula": "GaSe", "space_group": "R3m", "property": "Raman spectrum", "method": {"name": "harmonic modes at Γ, from force constants by displacements in r²SCAN+rVV10, and Born charges and Raman tensors by perturbation theory in r²SCAN, with Placzek's formula for a powder's areas at 532 nm and 300 K, off resonance", "program": "The DFT code, with our own scripts for the modes, their symmetries and their areas", "known_error": "In our tests on 40 insulators, half of 110 measured Raman lines were met within 1.4%, and nine in ten within 7%; the line of largest area was the one that is measured strongest in 8 of 10 crystals (whose spectra we took from memory), and no efficiency was set against a measured one."}, "notes": ["Strongest means of largest area. Widths aren't calculated, and a narrow line may stand taller.", "Polar modes are given at their transverse frequencies, with only the Raman area that is scattered near those. Their longitudinal and oblique waves scatter at other frequencies, and are left out of the lines, the total and the shares.", "Stability away from Γ wasn't calculated.", "The remaining notes are on the crystal's structure and ground state.", "The gap in r²SCAN+rVV10 is typically 20 to 30% too narrow, by our tests."], "caution": "Some of these results are doubtful; see the notes after them.", "values": {"lines_allowed_by_symmetry": 6, "strongest_line_cm-1": 135, "strongest_line_percent_of_area": 74, "strongest_line_efficiency_1e-9_per_cm_per_sr": 4100, "total_efficiency_1e-9_per_cm_per_sr": 5500, "lines": [{"frequency_cm-1": 59, "symmetry": "E", "area_percent_of_strongest": 23, "kinetic_energy_and_motion": "Se 52%, Ga 48%"}, {"frequency_cm-1": 135, "symmetry": "A1", "area_percent_of_strongest": 100, "kinetic_energy_and_motion": "Se 85%, Ga 15%"}, {"frequency_cm-1": 209, "symmetry": "E", "area_percent_of_strongest": 4, "kinetic_energy_and_motion": "Ga 52%, Se 48%; stretches Ga–Se"}, {"frequency_cm-1": 213, "symmetry": "E", "area_percent_of_strongest": "<1", "kinetic_energy_and_motion": "Ga 53%, Se 47%; stretches Ga–Se"}, {"frequency_cm-1": 239, "symmetry": "A1", "area_percent_of_strongest": "<1", "kinetic_energy_and_motion": "Ga 53%, Se 47%"}, {"frequency_cm-1": 309, "symmetry": "A1", "area_percent_of_strongest": 8, "kinetic_energy_and_motion": "Ga 85%, Se 15%"}], "optical_modes_by_where_symmetry_allows_them": {"Raman and infrared": "3A1 + 3E"}, "mean_electronic_permittivity": 6.86}, "measured": ["Measured on GaSe (phase not stated): electronic permittivity 7 (single crystal, optical dielectric constant).", "Measured on GaSe (phase not stated): electronic permittivity 6.55."], "structure": {"cell": {"a": 3.755, "c": 24.095}, "sites": [["Ga", "3a", 0, 0, 0], ["Ga", "3a", 0, 0, 0.1009], ["Se", "3a", 0, 0, 0.2853], ["Se", "3a", 0, 0, 0.4823]], "relaxed_in": "r²SCAN+rVV10", "starting_structure": "a calculated one from the Materials Project"}, "ground_state": {"method": "r²SCAN+rVV10", "program": "dft", "energy_above_hull_meV_per_atom": 0, "magnetic_order": "none"}, "notes_on_the_results": {"notes": ["With a least direct gap of only 1.43 eV in r²SCAN+rVV10, the Raman strengths are rough, and in our test a gap of 1.2 eV gave ZnO the wrong strongest line. They grow fast as a gap narrows, so any error in the gap shows in them, and a laser of 2.33 eV that is near the real gap, or above it, gives other strengths, by resonance."]}, "run_times": {"this_property": ["r²SCAN+rVV10 finite-difference Γ-point phonons with their ground state (4 atoms, 256 k-points): 54 s on 16 vCPUs (AMD EPYC).", "r²SCAN DFPT permittivity and Born charges with their ground state (4 atoms, 256 k-points, 1,176-point k-mesh for the field's response in a reduced basis): 5.2 min on 4 vCPUs (AMD EPYC).", "r²SCAN DFPT Raman tensors and χ⁽²⁾ with their ground state (4 atoms, 6×6×6 k-mesh, 10×10×10 k-mesh for the field's response in a reduced basis): 14 min on 16 vCPUs (AMD EPYC).", "Together these used 4.3 vCPU-hours."]}}